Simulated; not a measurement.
{"formula": "RbFe2S3", "space_group": "Cmcm", "property": "altermagnetism and spin splitting", "method": {"name": "r²SCAN", "program": "dft", "known_error": "Its classing of a given order agreed with a second analysis for all 137 antiferromagnets in our tests, so it is as sure as the calculated order and structure."}, "notes": ["The remaining notes are on the crystal's structure and ground state.", "r²SCAN can choose the wrong magnetic order, or give one to a crystal that really has none."], "caution": "The crystal's structure or ground state is in some doubt; see the notes after the results.", "values": {"is_altermagnet": false, "largest_spin_moment_within_a_sphere_μB": 3.09, "best_other_order_less_best_altermagnet_meV_per_magnetic_atom": -2.5}, "structure": {"cell": {"a": 9.218, "b": 11.472, "c": 5.496}, "sites": [["Rb", "4c", 0, 0.1707, 0.25], ["Fe", "8e", 0.3553, 0, 0], ["S", "4c", 0, 0.6134, 0.25], ["S", "8g", 0.2257, 0.8911, 0.25]], "relaxed_in": "r²SCAN", "starting_structure": "a measured one from the Crystallography Open Database"}, "ground_state": {"method": "r²SCAN", "program": "dft", "energy_above_hull_meV_per_atom": 0, "magnetic_order": "antiferromagnetic"}, "notes_on_the_results": {"notes": ["In the calculated order, spins are parallel out to 2.67 Å, and opposed in all of the Fe–Fe pairs at 2.75 Å and in all at 3.83 Å. The real crystal's pattern can be another.", "It isn't an altermagnet, since a translation takes one spin's atoms to the other's, which makes the two spins' bands the same at every k-point. Of the orders that were searched, the best altermagnet lies 2.5 meV per Fe higher. That compares the best order of each sort on the structure and k-points of the search's rougher runs, and so leaves out what each gains by relaxing. The two oppose about the same shares of the near pairs of spins, so a list of orders by those shares may show them as one.", "The remaining notes are on the crystal's structure and ground state.", "Without a U, the gap in r²SCAN of a compound with moments on an open d shell can be several times too narrow."]}}